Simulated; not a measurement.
{"capacitor": "A film of wurtzite Al₀.₆₇Sc₀.₃₃N (0001), 8 cation planes thick, at the polar bulk's lattice, between Au(111) electrodes", "model": "It's a periodic stack at 0 K, which starts as one domain with abrupt, coherent interfaces, though the search may move their outermost anions. One slab of the electrode joins the film's top to the next image's bottom, which shorts the capacitor. The cell's area is 27.6 Å², each plane has 3 of the film's cations, and the electrodes are strained onto it. The alloy is one ordered arrangement, with the same composition in every layer, and its rarer cations in zigzag chains of neighbours across the film, so its gap can differ from a random alloy's. Unless a change is named, the film starts stoichiometric, in whole bilayers. Polarisation is counted from the flat, layered form's, so it points to the metal-polar face.", "method": "Plane-wave PAW DFT in VASP 6.6.1 at 520 eV, with 6 irreducible k-points, Gaussian smearing of 0.15 eV and no spin. For each face the learned potential PET-MAD proposed structures, from a basin-hopping search of the registry and the outermost atoms' places, at one orientation of the electrode. Where it found several low ones, they were ranked by three DFT steps each, in a film of 6 cation planes whose middle was held as in the bulk. The whole stack's atoms and its third cell vector were then relaxed in r²SCAN+rVV10, with PET-MAD proposing the steps. Every other method is a single point on that structure. A barrier is the distance from the Fermi level to the film's band edge, extrapolated to its outermost cations along the straight line of the electrostatic potential at its middle's atoms, whose slope is the field. In a polar (001) fluorite that line is fitted with a tail from each face, which falls to 31% a plane, so its field is the one that the middle would have without the faces' distortions. r²SCAN+rVV10's edges are those of a crystal that repeats the film's middle, on a Γ-centred mesh and without spin–orbit coupling. Each other method's edges are those, moved by its difference from r²SCAN+rVV10 in the bulk. r²SCAN+rVV10, PBEsol, LDA and RPBE, whose gaps are too small, are each self-consistent in the whole stack, as is TASK, whose gap is wider. The values with HSE06's edges keep r²SCAN+rVV10's potential and Fermi level in the stack. The polarisation is the Berry phase of the crystal that repeats the middle, and the displacement field adds the electrons' response to the film's field, by PBEsol's optical permittivity. A layer's offset is null where it lacks a fifth or more of the bulk's anions. A contact is a pair within 1.2 times the sum of its covalent radii, and isn't a bond where anions lie between two metals.", "known_errors": "These ideal interfaces miss our marks against measured ones, which are rough, oxidised and full of defects. Our 52 barriers with HSE06's edges are a mean of 0.6 eV (28%) off, counting three that we couldn't calculate as wholly wrong, and their changes between electrodes 0.47 eV (94%), with 71% of signs right. In GaN the Fermi level always came out too near the valence band, by up to 1.2 eV. In our own tests, HSE06 in the whole stack differed from its edges alone by a mean of 0.15 eV, and by up to 0.7 (25%). An electrode twice as thick moved two stacks' barriers by up to 0.07 eV (3%), and Quantum ESPRESSO matched VASP's PBEsol barriers to a mean of 0.01 eV (under 1%). The barriers' changes on switching also miss our mark. Eight are a mean of 0.7 eV (130%) from measured ones, which is worse than guessing no change. SrRuO₃'s screening length on BaTiO₃ is 2.1 and 3.4 times two measured ones. An electrode twice as thick moved two stacks' changes by 0.05 eV (14 and 10%). Faces of nearly the same energy can have very different barriers, and the search can miss a lower one. Between HfO₂, Hf₀.₅Zr₀.₅O₂ and ZrO₂ on one electrode, beyond the usual shift between those films, 30% of the barriers differed by over 0.25 eV (14% of their mean), and the worst by 2.5 eV, which can reverse the change on switching. So such a difference may come from the face that was found, and not from the film or electrode.", "numerical_checks": "The relaxation took 13 DFT points, and left a largest force of 0.028 eV/Å. A single point with spin ended with no moment over 0.05 µB. A finer k-mesh moves PBEsol's barriers by up to 0.043 eV (1.6% of its gap), and the voltage across the film from -0.618 to -0.651 V (by 5%).", "the_film's_bulk": {"lattice": "stress-free", "atoms_in_its_cell": 12, "that_cell's_r²SCAN+rVV10_edges_A": [5.636, 5.657, 4.96], "angles_deg": [90.0, 90.0, 119.9], "gaps_eV": {"r²SCAN+rVV10": 3.28, "PBEsol": 2.8, "LDA": 2.75, "RPBE": 2.94, "TASK": 3.93, "HSE06": 4.2}, "the_polar_phase's_r²SCAN+rVV10_polarisation_across_the_film_uC_per_cm2": 106.3, "its_PBEsol_optical_permittivity": 5.7}, "the_electrodes": {"crystal": "fcc Au", "face": "Au(111)", "r²SCAN+rVV10_bulk_a_b_c_A": [4.112, 4.112, 4.112], "principal_strains_to_fit_the_film_percent": [-2.6, -3.1], "atomic_planes": 5, "atoms_in_its_first_plane": {"Au": 4}}, "on_switching": {"about": "The downward state is the upward one inverted. Each polarity has its own lowest interfaces, so these include any change in their bonding or registry, which a real electrode may not follow. The effective screening length is ε₀ times the barrier's change over the displacement field's, and is negative where that bonding outweighs the imperfect screening.", "either_electrode": {"electron_barrier_with_the_polarisation_pointing_away_less_towards_it_eV": {"r²SCAN+rVV10": 0.72, "PBEsol": 0.62, "LDA": 0.64, "RPBE": 0.66, "TASK": 0.86, "the_methods_agree_in_sign": "yes", "PBEsol_on_a_finer_k-mesh": 0.65}, "r²SCAN+rVV10_effective_screening_length_A": 0.032}}, "polarised_upwards": {"outcome": "It stays polar, with 95% of the bulk's polarisation across its middle.", "between_the_outermost_cation_planes_A": 17.27, "barriers_at_the_bottom_and_top_eV": {"HSE06's edges on r²SCAN+rVV10's line-up": {"for_electrons": [2.48, 1.76], "for_holes": [1.5, 2.23]}, "r²SCAN+rVV10": {"for_electrons": [2.14, 1.42], "for_holes": [0.93, 1.65]}, "PBEsol": {"for_electrons": [1.78, 1.16], "for_holes": [0.8, 1.42]}, "LDA": {"for_electrons": [1.75, 1.11], "for_holes": [0.78, 1.42]}, "RPBE": {"for_electrons": [1.9, 1.24], "for_holes": [0.83, 1.49]}, "TASK": {"for_electrons": [2.68, 1.83], "for_holes": [1.03, 1.89]}, "PBEsol_on_a_finer_k-mesh": {"for_electrons": [1.77, 1.12], "for_holes": [0.81, 1.46]}}, "upward_field_in_the_film_MV_per_cm": {"r²SCAN+rVV10": -4.2, "PBEsol": -3.6, "LDA": -3.7, "RPBE": -3.8, "TASK": -5.0}, "r²SCAN+rVV10_in_the_middle": {"upward_polarisation_of_its_structure_at_no_field_uC_per_cm2": 100.6, "upward_displacement_field_uC_per_cm2": 98.5, "strain_across_the_film_percent": -0.6}, "r²SCAN+rVV10_cation_planes_from_the_bottom": {"height_A": [0.0, 2.46, 4.93, 7.4, 9.86, 12.32, 14.77, 17.27], "cations'_offset_above_their_layer's_anions_A": [0.42, 0.47, 0.47, 0.47, 0.47, 0.47, 0.46, 0.52], "that_offset_in_the_bulk_A": [0.5, 0.5, 0.5, 0.5, 0.5, 0.5, 0.5, 0.5], "states_at_the_Fermi_level_per_eV_and_cation": [0.012, 0.0085, 0.00079, 0.00024, 0.00018, 0.00079, 0.0063, 0.035], "cations'_mean_Bader_charge_e": [2.24, 2.24, 2.24, 2.24, 2.24, 2.24, 2.24, 2.2]}, "r²SCAN+rVV10_interfaces": {"bottom": {"outermost_cations_to_the_electrode's_first_plane_A": 2.74, "that_plane's_buckling_A": 0.42, "outermost_non-metals'_heights_beyond_those_cations_A": {"N": [0.15, 0.53, 0.56]}, "contacts_from_the_film_to_the_electrode": [{"pair": "N–Au", "per_nm2": 7.2, "shortest_and_mean_A": [2.21, 2.23]}, {"pair": "Sc–Au", "per_nm2": 3.6, "shortest_and_mean_A": [2.89, 2.89]}], "Bader_charge_of_the_electrode's_nearer_half_e_per_nm2": 1.01, "outermost_non-metals'_mean_Bader_charges_e": {"N": -1.9}, "search": "Of 192 structures relaxed on PET-MAD, no other was distinct and low enough to try in DFT."}, "top": {"outermost_cations_to_the_electrode's_first_plane_A": 2.54, "that_plane's_buckling_A": 0.17, "outermost_non-metals'_heights_beyond_those_cations_A": {"N": [-0.54, -0.54, -0.48]}, "contacts_from_the_film_to_the_electrode": [{"pair": "Al–Au", "per_nm2": 7.2, "shortest_and_mean_A": [2.59, 2.64]}, {"pair": "Sc–Au", "per_nm2": 14.5, "shortest_and_mean_A": [2.89, 3.19]}], "Bader_charge_of_the_electrode's_nearer_half_e_per_nm2": -4.65, "outermost_non-metals'_mean_Bader_charges_e": {"N": -2.22}, "search": "PET-MAD relaxed 192 structures, and DFT tried 2. In J/m² over the chosen one they had 0.01, 0.00 in r²SCAN+rVV10, roughly, and -0.02, 0.00 on PET-MAD."}}, "r²SCAN+rVV10_structure": {"formula": "N24Sc8Al16Au20", "cell_A": [[5.636, 0.0, 0.0], [-2.818, 4.905, 0.0], [-1.349, -0.88, 32.574]], "atoms_x_y_z_A": "Au 4.54 0.96 -5.35; Au 3.17 3.37 -5.31; Au 1.74 0.96 -5.12; Au 0.34 3.42 -5.09; Au 2.84 4.85 -3.00; Au 4.30 2.30 -2.72; Au 1.49 2.49 -2.65; Au -0.08 4.85 -2.58; N 4.59 1.75 -0.56; N 1.78 3.04 -0.53; N -0.77 4.85 -0.15; Sc 2.77 4.85 -0.10; Al 0.01 3.17 0.05; Al 2.84 1.62 0.05; N 0.12 3.03 1.94; N 2.94 1.75 1.94; N 2.67 4.84 2.09; Sc -0.85 4.84 2.34; Al 1.89 3.17 2.51; Al 4.71 1.61 2.52; N 4.63 1.71 4.40; N 1.82 3.06 4.40; N -0.77 4.84 4.57; Sc 2.78 4.84 4.87; Al 0.03 3.17 4.96; Al 2.85 1.61 4.96; N 0.11 3.06 6.85; N 2.93 1.72 6.85; N 2.70 4.84 7.06; Sc -0.85 4.84 7.33; Al 4.70 1.62 7.43; Al 1.89 3.16 7.43; N 4.63 1.72 9.31; N 1.81 3.06 9.31; N -0.78 4.84 9.54; Sc 2.76 4.84 9.79; Al 2.85 1.63 9.89; Al 0.03 3.15 9.90; N 0.12 3.05 11.78; N 2.93 1.73 11.78; N 2.68 4.84 12.00; Sc -0.84 4.84 12.21; Al 4.70 1.63 12.37; Al 1.88 3.15 12.37; N 4.62 1.74 14.26; N 1.81 3.05 14.27; N -0.75 4.84 14.38; Sc 2.80 4.85 14.64; Al 0.02 3.18 14.83; Al 2.85 1.60 14.83; N 0.09 3.09 16.73; N 2.91 1.69 16.74; N 2.69 4.85 16.79; Al 1.90 3.20 17.23; Al 4.71 1.59 17.26; Sc -0.91 4.84 17.34; Au -1.03 2.62 19.73; Au 1.81 2.66 19.76; Au 0.40 0.20 19.88; Au 3.21 0.18 19.90; Au -0.95 4.25 22.38; Au 0.46 1.82 22.38; Au 3.28 1.82 22.40; Au 1.87 4.27 22.41; Au 1.90 0.97 24.82; Au 0.50 3.42 24.85; Au 4.74 0.98 24.92; Au 3.33 3.44 24.93"}}, "notes_on_the_results": {"doubts": ["In this stack, the bottom electrode's plane 1, counted from the film, slid over the next by 0.4 Å, out of its crystal's stacking."]}, "run_times": ["r²SCAN+rVV10 relaxation of the film's bulk crystal in VASP (12 atoms): 1,844 s on 32 vCPUs (AMD EPYC).", "r²SCAN+rVV10, PBEsol, LDA, RPBE, TASK band edges of the film's bulk crystal in VASP (12 atoms): 82 s on 32 vCPUs (Intel Xeon).", "HSE06 band edges of the film's bulk crystal in VASP (12 atoms): 927 s on 32 vCPUs (AMD EPYC).", "r²SCAN+rVV10 Berry phases and PBEsol optical permittivity of the film's bulk crystal in VASP (12 atoms): 672 s on 32 vCPUs (AMD EPYC).", "r²SCAN+rVV10 relaxation of an electrode's bulk crystal in VASP (4 atoms): 206 s on 16 vCPUs (AMD EPYC).", "search for an interface's structure with the learned potential PET-MAD, 2 runs (44 atoms): 162 to 201 s each on 32 vCPUs (Intel Xeon).", "first relaxation of a capacitor with the learned potential PET-MAD, 3 runs (56 to 68 atoms): 10 to 14 s each on 8 vCPUs (AMD EPYC).", "r²SCAN+rVV10 relaxation of a capacitor in VASP, with steps from PET-MAD, 4 runs (56 to 68 atoms): 883 to 3,123 s each on 32 vCPUs (AMD EPYC, Intel Xeon).", "r²SCAN+rVV10 single point of a capacitor in VASP, with Bader charges by critic2 (68 atoms): 576 s on 32 vCPUs (AMD EPYC).", "PBEsol, LDA, RPBE single points of a capacitor in VASP (68 atoms): 517 s on 32 vCPUs (Intel Xeon).", "PBEsol single point of a capacitor in VASP (68 atoms): 343 s on 32 vCPUs (AMD EPYC).", "r²SCAN+rVV10 single point of a capacitor with spin in VASP (68 atoms): 821 s on 32 vCPUs (AMD EPYC).", "TASK single point of a capacitor in VASP (68 atoms): 540 s on 32 vCPUs (AMD EPYC).", "r²SCAN+rVV10 band edges and Berry phase of a crystal that repeats the film's middle in VASP (12 atoms): 68 s on 32 vCPUs (Intel Xeon)."]}